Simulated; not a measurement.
{"formula": "La2Au4Sn3Ge", "space_group": "P-4m2", "property": "relaxed structure and formation energy", "method": {"name": "r²SCAN", "program": "our DFT code", "known_error": "On alloys and other crystals with few anions or none in our tests, it missed measured formation enthalpies by 0.05 eV per atom and volumes by 1.5% on average. Its competing phases and elements may have used any of our builds. Put on one zero, their energies agreed within 0.13 meV per atom in nine of ten, but about one magnetic run in fifty ended in another state."}, "notes": ["A learned potential took the relaxation's first steps, and DFT finished it. No distortion of lower symmetry was looked for, except any that an order of spins or orbitals brings, so the crystal may be unstable against one.", "The values with spin–orbit coupling rest on a further run, with no atom moved. All the others leave it out. In our tests on six compounds, our DFT code and VASP differed by 0.01 eV per atom on average in the coupling's effect on the formation energy.", "The hull is built from a list of measured and predicted phases of these elements, in the same method. Most of those were relaxed by a learned potential and then loosely by DFT, which in a few left the potential's cell as it was.", "In our tests the cohesive energies of 22 transition metals missed by 0.4 eV per atom on average, and a compound carries its elements' errors in proportion.", "The states at the Fermi level are averaged over about 0.1 eV.", "A label such as Au1 counts that element's sites, in the structure's order.", "The formation energy is relative to double hcp La, fcc Au, grey Sn and diamond Ge.", "Our list of phases has no other structure of this formula, so none was compared.", "r²SCAN puts grey tin, the reference for Sn, about 0.1 eV per atom too far below white tin, the metal (against the real difference in Mehl et al., arXiv:2010.07168). So a metal's formation energy can be about 0.1 eV too high for each Sn atom, as our fit to measured intermetallics also finds, with a wide scatter. That changes its energy above the hull only where elemental Sn is a competing phase."], "values": {"formation_energy_eV_per_atom": -0.642, "energy_above_hull_meV_per_atom": 20, "cohesive_energy_eV_per_atom": 4.16, "band_gap_eV": 0.0, "states_at_fermi_level_per_eV_per_atom": 0.37, "unenhanced_sommerfeld_coefficient_mJ_per_K2_per_mol_of_atoms": 0.87, "density_g_per_cm3": 10.46, "volume_Å3_per_atom": 23.73, "magnetic_order": "none", "formation_energy_with_spin_orbit_eV_per_atom": -0.657, "band_gap_with_spin_orbit_eV": 0.0, "states_at_fermi_level_with_spin_orbit_per_eV_per_atom": 0.37, "dimensions_of_bonding": 3, "is_polar": false, "nearest_neighbours_Å": {"Au–Sn": 2.64, "Au–Ge": 2.69, "La–Sn": 3.54}, "neighbours": {"La": "6 Sn (4 at 3.54 and 2 at 3.59 Å), 8 Au (4 at 3.57 and 4 at 3.59 Å) and 2 Ge at 3.59 Å [1 more Sn at 4.13 Å]", "Au1 and Au2": "4 Sn at 2.75 Å, 4 Au at 3.31 Å and 4 La at 3.57 Å", "Au3": "3 Sn (1 at 2.64 and 2 at 2.69 Å), 2 Ge at 2.69 Å and 4 La at 3.59 Å", "Sn1": "4 Au at 2.69 Å, 4 Ge at 3.31 Å and 4 La at 3.59 Å", "Sn2": "5 Au (1 at 2.64 and 4 at 2.75 Å) and 4 La at 3.54 Å [1 more La at 4.13 Å]", "Ge": "4 Au at 2.69 Å, 4 Sn at 3.31 Å and 4 La at 3.59 Å"}, "lowest_mixture_of_other_formulas": [{"formula": "LaAu2Sn2", "space_group": "P2_1/m", "share_of_atoms": 0.75, "formation_energy_eV_per_atom": -0.669, "structure_is_from": "our own calculations"}, {"formula": "LaAu2Ge2", "space_group": "I4/mmm", "share_of_atoms": 0.25, "formation_energy_eV_per_atom": -0.643, "structure_is_by_analogy": true}], "energy_above_that_mixture_meV_per_atom": 20}, "structure": {"cell": {"a": 4.681, "c": 10.828}, "sites": [["La", "2g", 0, 0.5, 0.249], ["Au", "1a", 0, 0, 0], ["Au", "1b", 0.5, 0.5, 0], ["Au", "2g", 0, 0.5, 0.6233], ["Sn", "1c", 0.5, 0.5, 0.5], ["Sn", "2g", 0, 0.5, 0.8675], ["Ge", "1d", 0, 0, 0.5]], "relaxed_in": "r²SCAN", "before_relaxation": {"source": "a calculated one from the Alexandria database", "space_group": "P-4m2", "cell": {"a": 4.684, "c": 11.068}, "sites": [["La", "2g", 0, 0.5, 0.2476], ["Au", "1a", 0, 0, 0], ["Au", "1b", 0.5, 0.5, 0], ["Au", "2g", 0, 0.5, 0.6269], ["Sn", "1c", 0.5, 0.5, 0.5], ["Sn", "2g", 0, 0.5, 0.8668], ["Ge", "1d", 0, 0, 0.5]]}}, "notes_on_the_results": {"notes": ["No lower state came from starting with parallel or opposed spins."]}, "run_times": {"relaxation_and_ground_state": ["The learned potential PET-MAD, first guess at the structure, which DFT may not use (10 atoms): 11 s on 4 vCPUs (AMD EPYC).", "Our DFT code, r²SCAN single point, 9 runs: from 15 s (10 atoms, 128 k-points, light settings) to 51 s (20 atoms, 64 k-points, spin-polarised, light settings) on 4 vCPUs (AMD EPYC), summing to 4.4 min.", "Our DFT code, r²SCAN single point, 2 runs (20 atoms, 64 k-points, spin-polarised, light settings): 21 to 29 s each on 16 vCPUs (AMD EPYC).", "Our DFT code, r²SCAN relaxation (10 atoms, 192 k-points, 4 steps): 11 s on 16 vCPUs (AMD EPYC).", "Our DFT code, r²SCAN single point with band energies (10 atoms, 196 k-points, bands at 111 k-points): 15 s on 16 vCPUs (AMD EPYC).", "Our DFT code, r²SCAN single point with density of states (10 atoms, 72 k-points, 576-point k-mesh for the density of states): 26 s on 4 vCPUs (AMD EPYC).", "Our DFT code, r²SCAN+SOC single point with density of states (10 atoms, 72 k-points, 576-point k-mesh for the density of states): 32 s on 16 vCPUs (AMD EPYC).", "Together these used 49 vCPU-minutes."]}}